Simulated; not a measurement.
{"formula": "Zn3ScAlO6", "space_group": "R3m", "property": "electronic permittivity and Born charges", "method": {"name": "HSE06 perturbation theory, with the ions held, on the structure from r²SCAN", "program": "dft", "known_error": "In our tests of HSE06 on 19 crystals without moments, the electronic permittivity was typically 2% from the measured one, and at worst 35% too low."}, "notes": ["The indices and the reflectance, at normal incidence, hold well below the gap and above the vibrations, and the polarisability is by Clausius and Mossotti's relation. A single permittivity is a mean over directions, and the single index and the reflectance follow from the mean electronic permittivity. The principal indices are listed lowest first, and the birefringence is their spread.", "Tensors have x along a and y in the plane of a and b, and a Born tensor is that of the atom at its site's listed position, with a row for each direction of the field. An element's sites are numbered in the structure's order.", "The structure's stability wasn't tested in HSE06.", "The remaining notes are on the crystal's structure and ground state.", "The gap in r²SCAN is typically 20 to 30% too narrow, by our tests."], "structure": {"cell": {"a": 3.216, "c": 41.128}, "sites": [["Zn", "3a", 0, 0, 0], ["Zn", "3a", 0, 0, 0.1242], ["Zn", "3a", 0, 0, 0.5213], ["Sc", "3a", 0, 0, 0.2607], ["Al", "3a", 0, 0, 0.3954], ["O", "3a", 0, 0, 0.0621], ["O", "3a", 0, 0, 0.172], ["O", "3a", 0, 0, 0.3495], ["O", "3a", 0, 0, 0.4413], ["O", "3a", 0, 0, 0.5689], ["O", "3a", 0, 0, 0.9525]], "relaxed_in": "r²SCAN", "starting_structure": "a calculated one, made by putting other elements into a structure from the Materials Project or the Crystallography Open Database and relaxing it with the learned potential PET-OMat"}, "values": {"electronic_permittivity": 3.54, "refractive_index": 1.88, "principal_refractive_indices": [1.863, 1.891, 1.891], "birefringence": 0.028, "reflectance_below_the_gap": 0.094, "electronic_polarisability_Å3_per_formula_unit": 13.4, "electronic_permittivity_tensor": [[3.58, 0, 0], [0, 3.58, 0], [0, 0, 3.47]], "born_charges_e": [{"site": "Zn1", "mean": 2.12, "tensor": [[2.0, 0, 0], [0, 2.0, 0], [0, 0, 2.38]]}, {"site": "Zn2", "mean": 2.11, "tensor": [[2.0, 0, 0], [0, 2.0, 0], [0, 0, 2.32]]}, {"site": "Zn3", "mean": 2.06, "tensor": [[2.06, 0, 0], [0, 2.06, 0], [0, 0, 2.07]]}, {"site": "Sc", "mean": 3.6, "tensor": [[4.1, 0, 0], [0, 4.1, 0], [0, 0, 2.59]]}, {"site": "Al", "mean": 2.96, "tensor": [[2.69, 0, 0], [0, 2.69, 0], [0, 0, 3.5]]}, {"site": "O1", "mean": -2.07, "tensor": [[-2.09, 0, 0], [0, -2.09, 0], [0, 0, -2.03]]}, {"site": "O2", "mean": -2.03, "tensor": [[-2.05, 0, 0], [0, -2.05, 0], [0, 0, -1.98]]}, {"site": "O3", "mean": -2.05, "tensor": [[-1.99, 0, 0], [0, -1.99, 0], [0, 0, -2.17]]}, {"site": "O4", "mean": -2.06, "tensor": [[-1.99, 0, 0], [0, -1.99, 0], [0, 0, -2.19]]}, {"site": "O5", "mean": -2.33, "tensor": [[-2.37, 0, 0], [0, -2.37, 0], [0, 0, -2.24]]}, {"site": "O6", "mean": -2.32, "tensor": [[-2.36, 0, 0], [0, -2.36, 0], [0, 0, -2.23]]}]}, "ground_state": {"method": "r²SCAN", "program": "dft", "energy_above_hull_meV_per_atom": 38, "magnetic_order": "none"}, "run_times": {"this_property": ["HSE06 single point (11 atoms, 49 k-points): 12 s on 16 vCPUs (Intel Xeon).", "HSE06 DFPT permittivity and Born charges with their ground state (11 atoms, 49 k-points, further k-points of its own for the field's response): 35 s on 16 vCPUs (Intel Xeon).", "Together these used 13 vCPU-minutes."]}}